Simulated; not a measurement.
{"formula": "TeO2", "space_group": "Fdd2", "property": "point defect", "of": {"defect": "F on O's site"}, "method": {"name": "DD-RSH-CAM supercell at one k-point, with the atoms held where r²SCAN left them after a search in PBEsol, and corrected for its size", "program": "VASP 6.6.1, with our DFT code for the band gap and the permittivities, and pydefect 0.10.1 for the correction", "known_error": "Seventeen donors' levels were 0.19 eV from measured ones on average, but the six deeper than 0.1 eV were 0.4 off and the worst 1.7."}, "notes": ["Charges from +1 to −3 were calculated, in a supercell of 54 atoms whose images lie 10.0 Å apart. There, at one mean-value k-point, away from Γ, VASP relaxed 20 defect structures with PBEsol, and then, with r²SCAN, the best at each charge that the defect held. A relaxation stops, often at its first step in the second functional, once it is predicted to gain under 4 meV more in the first or 8 meV in the second, and that gain is counted. One that runs out of steps may have up to 50 meV left. The size correction (after Kumagai and Oba) uses a static permittivity of 5 to 28 by axis.", "A charge more negative than −1 would be unusual for this defect, and isn't counted. Its last electrons may be trapped on the host's atoms beside it.", "Only the nearest neighbours are listed, so longer bonds may be left out.", "In our tests on nine oxides of Zn, Cd or main-group metals, DD-RSH-CAM's gap was always wider than the measured one, by 0.7 eV on average. So this gap may be too wide, and levels may lie nearer one edge or both than is given.", "The remaining notes are on the crystal's structure and ground state.", "The gap in r²SCAN is typically 20 to 30% too narrow, by our tests."], "caution": "Some of these results are doubtful; see the notes after them.", "values": {"host_band_gap_eV": 5.49, "stable_charges": [1, -1], "further_charges_may_be_stable": true, "transition_levels": [{"charges": "+1/-1", "above_valence_band_eV": 3.47, "below_conduction_band_eV": 2.02}]}, "structure": {"cell": {"a": 8.207, "b": 10.389, "c": 4.496}, "sites": [["Te", "8a", 0, 0, 0], ["O", "16b", 0.1015, 0.1879, 0.9641]], "relaxed_in": "r²SCAN", "starting_structure": "a calculated one from the Alexandria database"}, "ground_state": {"method": "r²SCAN", "program": "our DFT code", "energy_above_hull_meV_per_atom": 15, "magnetic_order": "none"}, "notes_on_the_results": {"notes": ["VASP then ran DD-RSH-CAM on five of the defect's structures and on the perfect cell, with the atoms held. Those are the states that were stable in r²SCAN or might become so, and the hybrid hasn't tested any other charge. The valence-band top is the perfect cell's highest level, moved by r²SCAN's step from its k-point to the true top, and the gap of 5.5 eV is DD-RSH-CAM's by our DFT code. These values leave out spin–orbit coupling, which narrows the ground state's gap by 0.04 eV. DD-RSH-CAM's share of exact exchange falls from 100% at short range to 23% at long range, which is the inverse of the crystal's electronic permittivity, and is half way between at 0.4 Å.", "The study in r²SCAN has these doubts. At a charge of −3, but for the move of the conduction-band bottom to HSE06's, electrons are bound hardly more deeply than in the perfect crystal, if at all, and may lie on the host. So that charge isn't counted. Whether a charge more negative than −1 is stable isn't known, since that turns on an energy that this method can't give. The hybrid ran only on its structures, so a level beside a charge of −3 isn't settled here either.", "As the Fermi level rises through the gap, the defect's charge seems to go from +1 to −1, then −3. (+1/−1) lies 3.47 eV above the valence-band top and 2.02 eV below the conduction-band bottom. It takes more than one electron at once (negative U), and there the charge 0 lies 0.15 eV higher. (−1/−3) isn't settled, and came out 3.80 eV above the valence-band top and 1.69 eV below the conduction-band bottom. It takes more than one electron at once (negative U), and there the charge −2 lies 0.73 eV higher.", "Counting from the valence-band top, the study from r²SCAN's energies, in HSE06's gap of 4.4 eV, has (+1/−1) at 2.81 eV; (−1/−3) at 3.19 eV. That puts (+1/−1) 1.59 eV and (−1/−3) 1.21 eV below HSE06's conduction-band bottom. Not all of that study's levels are settled.", "At a charge of +1, it has 1 Te at 1.94 Å, where O had 2 Te at 1.89 to 2.13 Å (of which 1 Te is now 2.61 Å away), and lies 0.3 Å off the site. At a charge of −1, it has 1 Te at 2.05 Å and 1 O at 2.46 Å, where O had 2 Te at 1.89 to 2.13 Å (of which 1 Te is now 3.00 Å away), and lies 1.3 Å off the site. At a charge of −3, it has 1 Te at 1.98 Å, where O had 2 Te at 1.89 to 2.13 Å (of which 1 Te is now 3.42 Å away), and lies 1.9 Å off the site, and one O atom has moved 1.8 Å off its site.", "At a charge of −3, DD-RSH-CAM leaves a force of 1.1 eV/Å, net of any in the perfect cell, on an atom, so that state might gain up to some tenths of an eV by relaxing.", "At a charge of −3 at least one starting structure didn't settle, or rearranged the whole cell, and is left out.", "The remaining notes are on the crystal's structure and ground state.", "The crystal lies 15 meV per atom above another structure of this formula, a measured one (COD 1520934) in space group P2_12_12_1.", "Another structure of this formula, a measured one (COD 1530871) in space group P4_32_12, lies 14 meV per atom below the crystal."]}, "run_times": {"this_property": ["Our DFT code, r²SCAN DFPT permittivity and Born charges with their ground state (6 atoms, 5×5×5 k-mesh, further k-points of its own for the field's response): 12 s on 4 vCPUs (AMD EPYC).", "Our DFT code, RPA@r²SCAN dielectric matrix at one q-point with its ground state (6 atoms, 9 k-points, 860 empty bands, 150 eV screening cutoff): 18 s on 4 vCPUs (AMD EPYC).", "Our DFT code, DD-RSH-CAM single point (6 atoms, 75 k-points): 18 s on 16 vCPUs (AMD EPYC).", "Our DFT code, DD-RSH-CAM's screened stand-in single point with band energies (6 atoms, 75 k-points, bands at 3 k-points): 26 s on 16 vCPUs (AMD EPYC).", "Our DFT code, r²SCAN single point (6 atoms, 5×5×5 k-mesh): 5 s on 4 vCPUs (AMD EPYC).", "Our DFT code, HSE06 single point with band energies (6 atoms, 75 k-points, bands at 3 k-points): 23 s on 16 vCPUs (AMD EPYC).", "Our DFT code, r²SCAN single point with band energies (6 atoms, 7×7×7 k-mesh, bands at 4 k-points): 8 s on 4 vCPUs (AMD EPYC).", "Our DFT code, r²SCAN DFPT Γ-point phonons, permittivity and Born charges with their ground state (6 atoms, 5×5×5 k-mesh, further k-points of its own for the field's response): 11 s on 16 vCPUs (AMD EPYC).", "pydefect, finite-size charge corrections, 25 runs: 2 to 3 s each on 4 vCPUs (AMD EPYC), summing to 54 s.", "Its runs, timed or not, include those on the perfect crystal, and the semilocal search for the defect's structures."]}}